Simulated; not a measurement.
{"formula": "PrRh3C", "space_group": "Pm-3m", "property": "electron–phonon coupling and superconductivity", "method": {"name": "Harmonic phonons and their coupling to the electrons by linear response in r²SCAN, without spin–orbit coupling, and then the isotropic Eliashberg equations, with an assumed μ* of 0.13, the conventional value (arXiv:cond-mat/9604124), which we take at the phonons' root mean square energy", "program": "our DFT code", "known_error": "In our tests on 39 superconductors it gave 0.3 to 5.5 times the measured transition temperature, and typically 1.3 times, on 20 its λ was typically 1.5 times the value inferred from experiment, and a few metals that hardly superconduct, or don't, got transitions of up to 12 K, but no crystal in those tests has 4f moments."}, "notes": ["The mesh of phonons stands for a supercell 13 Å wide. The electrons' smearing of 0.4 eV, with which the phonons were calculated, can hide a weak charge-density wave. For the sums over the Fermi surface, the phonons and their coupling were interpolated onto a much denser mesh.", "The 4f moments of Pr, which would break the pairs and could remove any transition, are left out.", "A transition temperature of zero means that none was found down to 0.1 K.", "The remaining notes are on the crystal's structure and ground state.", "Pr is calculated as trivalent, with its 4f electrons held in the core, so their moment and levels are left out. Its PAW file is pslibrary's, regenerated with an added f projector that was set by agreement with VASP."], "caution": "Some of these results are doubtful; see the notes after them.", "structure": {"cell": {"a": 4.219}, "sites": [["Pr", "1a", 0, 0, 0], ["Rh", "3c", 0, 0.5, 0.5], ["C", "1b", 0.5, 0.5, 0.5]], "relaxed_in": "r²SCAN", "starting_structure": "a calculated one from the Materials Project"}, "values": {"electron_phonon_coupling_lambda": 0.25, "lambda_by_the_element_that_moves": {"Pr": 0.05, "Rh": 0.16, "C": 0.04}, "three_lowest_branches_share_of_lambda_percent": 27, "most_strongly_coupled_share_of_the_zone_that_gives_half_of_lambda_percent": 12, "superconducting_temperature_without_4f_moments_K": 0.0, "superconducting_temperature_at_other_mu_star_without_4f_moments_K": {"0.10": 0, "0.16": 0}, "superconducting_temperature_anisotropic_without_4f_moments_K": 0.0, "sommerfeld_coefficient_with_phonon_enhancement_mJ_per_K2_per_mol_of_formula_units": 2.1, "states_of_both_spins_at_fermi_level_per_eV_per_atom": 0.14, "plasma_energy_eV": 2.7, "root_mean_square_fermi_speed_1e6_m_per_s": 0.54, "coupling_weighted_logarithmic_mean_phonon_energy_meV": 15, "coupling_weighted_root_mean_square_phonon_energy_meV": 24, "lambda_times_mean_square_phonon_energy_meV2": 140, "phonon_energy_below_which_half_of_lambda_lies_meV": 15, "highest_phonon_energy_meV": 69}, "ground_state": {"method": "r²SCAN", "program": "our DFT code", "energy_above_hull_meV_per_atom": 12, "magnetic_order_without_4f_moments": "none"}, "notes_on_the_results": {"notes": ["With an eighth of the points on the mesh for the Fermi surface, λ comes out 3% higher. The full mesh's density of states is within 3% of the converged one. The phonons' own mesh wasn't refined. The phonons were calculated directly at none of the wavevectors that would double the primitive cell, so an instability there could be missed."]}, "run_times": {"this_property": ["Our DFT code, r²SCAN single point, 2 runs (5 atoms): 4 s (128 k-points) and 5 s (1,372 k-points) on 4 vCPUs (Intel Xeon).", "Our DFT code, r²SCAN relaxation (5 atoms, 500 k-points, 3 steps): 5 s on 4 vCPUs (Intel Xeon).", "Our DFT code, r²SCAN DFPT electron–phonon coupling with its ground state, Boltzmann resistivity and Eliashberg equations (5 atoms, 9×9×9 k-mesh, 3×3×3 q-mesh, 24×24×24 fine k- and q-mesh): 7.6 min on 16 vCPUs (Intel Xeon).", "Together these used 2.1 vCPU-hours."]}}